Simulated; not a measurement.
{"fragment": "CH2CH", "formula": "C2H3", "covered_by": "Al(CH3)*, 6 in the cell, or 6.4 a nm²", "face": "NiAl(110)", "about": "Part of a network of reactions for the thermal atomic layer deposition of NiAl on itself. The slab was cut from the crystal at rev-vdW-DF2's lattice (a = 2.881 Å), and is 6.2 Å thick, with its lowest 50% of atoms held and Al and Ni outermost. In rev-vdW-DF2 it had the lowest surface energy of 8 endings of 5 low-index faces that aren't polar, each in its smallest cell, at chemical potentials midway between those of the film's equilibria with its two neighbouring solids. In rev-vdW-DF2's tests of this slab with Cl, CO and an adatom, a finer k-mesh than the energies' moved an energy of adsorption by up to 0.02 eV (1.2%), a wider cell (where the site was the same) by 0.01 eV (1.1%), and more held layers by 0.04 eV (2.9%), where the percentages are of those energies' mean size.", "method": "Plane-wave PAW DFT in our DFT code. rev-vdW-DF2 made the structures and vibrations, from starts that learned potentials proposed, and r²SCAN+rVV10, optB88-vdW and RPBE are single points on those structures. optB88-vdW is close kin to rev-vdW-DF2, so their agreement shows little. RPBE has no dispersion, so it binds large fragments too weakly, to the slab and to each other. A star marks what is adsorbed. Energies are electronic, with no zero-point energy unless they say so. PET-MAD ran with D3 dispersion. The slab is Al32Ni32, with its lowest 32 atoms held, in a cell of 0.94 nm² by 25 Å, with a dipole correction. Its k-mesh is 2×2 shifted for structures and 3×3 for energies, which are extrapolated from a Gaussian smearing of 0.2 eV. Each energy had a search for lower electronic states. rev-vdW-DF2's also tested for a magnet, and the other methods have spin only where it found one. In a bond or a structure the slab's atoms are marked (s) and the layer's (l), and z is from the slab's highest atom under the layer alone. Atoms count as bonded within 1.22 times the sum of their covalent radii plus 0.1 Å, and hollows of different stacking aren't told apart. Wavenumbers are with the slab held still, so by the reduced mass the stretch of a bond to one of its atoms is too low, by up to about half where that atom is much the lighter. The layer is held still too, so the stretch of a heavy atom's bond to one of its light atoms can be several times too low. The layer's copies are spectators, and whatever the equation names is added to them. Every structure has that same count, which stay whole on the slab but are arranged anew, and its energy is taken against the layer alone, as its own search arranged it, which needn't be the lowest way. What is added can squeeze the spectators into the rest of a small cell, which can cost more than on a wide face at this coverage. Only a metal atom that is added, bare or in a complex, may bond to spectators, and not if one of its ligands is their like. Any other bond to one counts as another species, and so as another step. Whether such a layer would form, or last at a process's temperature, isn't tested here.", "the_layer_alone_in_rev-vdW-DF2": {"copies_by_their_bonds": {"Al to 2 Al and 2 Ni": 6}, "contacts_of_bonding_length_between_copies": {"Al–Al": 4}}, "known_errors": ["Against 9 binding energies of H, O and small molecules on Ru, Rh and Ir, derived from measurements, the mean absolute error was 0.33 eV (29% of the mean size) in rev-vdW-DF2, 0.49 (43%) in r²SCAN+rVV10, 0.33 (29%) in optB88-vdW and 0.29 (25%) in RPBE. In rev-vdW-DF2, all of them were too strong. RPBE's error is mostly that of NH₃ and two alkanes, which it binds too weakly or not at all. In rev-vdW-DF2, 7 differences between them of over 0.2 eV (0.61 on average) were 25% off, and 100% had the right sign. So rev-vdW-DF2 missed our pass mark (0.2 eV and 25%, with differences under 50% off and 85% right in sign). Trends between faces are barely tested. No measured case had a halogen, a precursor or a large ligand, or was on Mo or a compound.", "That check is of clean faces. Among spectators only two values were checked, water's binding among O on Ru and CO's barrier to burning among O on Rh (with 0.44 of a layer, against the measured 0.5), and the mean absolute error was 0.18 eV (20% of the mean size) in rev-vdW-DF2, 0.33 (37%) in r²SCAN+rVV10, 0.18 (21%) in optB88-vdW and 0.27 (30%) in RPBE. These are too few for a pass.", "A lower arrangement may exist. A fragment that is no step's reactant has seldom had such a start.", "Of 161 random states and tops on covered faces, a search twice as long from another seed found one lower by over 0.1 eV for 29 (18%), by 1.12 eV at most, and only a higher one for 25. It found one for 1 of the 2 that had none.", "In 14 random cases with no spin in the narrower cells, VASP's r²SCAN+rVV10 gave the saddles' heights over their two ends within 0.008 eV of this program's on average (1.0% of their mean size), and 0.04 eV at worst."], "search": "The learned potential PET-MAD relaxed 56 starts, and then 32 changes to the lowest. Some were set aside, as it bonded to a spectator (26 starts). Another learned potential relaxed the lowest again. DFT relaxed 4 of the proposed structures.", "reaction": "2 CH4(g) → CH2CH* + 2.5 H2(g)", "its_energy_eV": {"covered": {"rev-vdW-DF2": 3.0, "r²SCAN+rVV10": 3.11, "optB88-vdW": 3.01, "RPBE": 4.2, "range": "1.20 eV, 36% of their mean size (0.11 eV without RPBE)", "signs": "agree"}, "clean": {"rev-vdW-DF2": 2.38, "r²SCAN+rVV10": 2.47, "optB88-vdW": 2.39, "RPBE": 3.17}}, "rise_from_the_clean_face_eV": {"rev-vdW-DF2": 0.62, "r²SCAN+rVV10": 0.64, "optB88-vdW": 0.61, "RPBE": 1.03, "range": "0.42 eV, 58% of their mean size (0.03 eV without RPBE)", "signs": "agree"}, "in_rev-vdW-DF2": {"bonded": "C to 1 Al and 1 Ni; C to 1 Ni", "bonded_on_the_clean_face": "C to 1 Al and 2 Ni; C to 1 Ni", "bonds_to_the_slab_Å": {"C1–Al(s)": [2.02], "C1–Ni(s)": [2.06], "C3–Ni(s)": [2.15]}, "own_bonds_Å": {"C1–H2": 1.1, "C1–C3": 1.4, "C3–H4": 1.1, "C3–H5": 1.1}, "bader_charge_e": -0.96, "bader_charges_e": {"C1": -0.75, "H2": -0.03, "C3": -0.18, "H4": 0.01, "H5": -0.01}, "work_function_eV": {"the_layer_alone": 4.16, "with_it": 4.13}, "wavenumbers_cm-1": "148 219 280 364 466 679 861 901 935 1181 1235 1409 2896 2946 3018", "to_the_nearest_spectators_Å": ["H2–Al(l) 2.60", "H4–H(l) 2.92", "H5–Al(l) 2.99"], "structure_Å": "C1 0.00 0.00 1.57; H2 0.04 1.01 2.03; C3 1.09 -0.80 1.95; H4 1.89 -0.39 2.59; H5 0.98 -1.88 2.03; Al(s) -1.37 -0.35 0.13; Ni(s) 1.17 -0.20 -0.11; Al(l) -1.31 3.22 1.78; H(l) 2.57 2.12 3.92; Al(l) -1.39 -3.68 1.69"}, "run_times": ["a search for a fragment's layers with the learned potential PET-MAD (119 atoms): 1,716 s on 16 vCPUs (AMD EPYC).", "anneals by molecular dynamics, and relaxations with a learned potential, and not DFT (94 atoms): 139 s on one shared H100.", "relaxations with a learned potential, and not DFT, 2 runs (94 to 99 atoms): 1 s each on one shared H100.", "rev-vdW-DF2 relaxation of a slab in our DFT code, 9 runs (94 to 99 atoms): 53 to 172 s each on 16 vCPUs (AMD EPYC, Intel Xeon).", "rev-vdW-DF2 single point on a slab in our DFT code, with a search for lower electronic states, 4 runs (94 to 99 atoms): 32 to 221 s each on 16 vCPUs (AMD EPYC, Intel Xeon).", "a search for a fragment's poses with the learned potential PET-MAD (69 atoms): 127 s on 16 vCPUs (AMD EPYC).", "a search for a fragment's poses among spectators with the learned potential PET-MAD (99 atoms): 340 s on 16 vCPUs (Intel Xeon).", "r²SCAN+rVV10 single point on a slab in our DFT code, with a search for lower electronic states, 2 runs (94 to 99 atoms): 92 to 307 s each on 16 vCPUs (AMD EPYC, Intel Xeon).", "optB88-vdW single point on a slab in our DFT code, with a search for lower electronic states, 2 runs (94 to 99 atoms): 35 to 51 s each on 16 vCPUs (AMD EPYC, Intel Xeon).", "RPBE single point on a slab in our DFT code, with a search for lower electronic states, 2 runs (94 to 99 atoms): 22 to 41 s each on 16 vCPUs (AMD EPYC).", "rev-vdW-DF2 force constants of an adsorbate by finite differences in our DFT code (99 atoms): 284 s on 16 vCPUs (AMD EPYC)."]}